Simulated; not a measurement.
{"series": "Binding of C₃H₄N₂, to give Co(III) with n × pyrazole, at a net charge of +3", "what_changes": "the number of ligands, n", "about": "These values are gathered from the members' own records, and the series may have further members that aren't given here. A pair of members is compared in the methods that have both. The methods disagree on it if two put it in opposite orders, each by more than any stated margin, and it's otherwise too close to tell if one is within that margin. Signs are counted likewise. A percentage is null where the mean size is within the margin. Agreement between methods doesn't show that they're right.", "quantities": [{"quantity": "log₁₀ K of binding, with 12 outer waters", "methods_and_checks": ["Single points in def2-TZVPD and SMD water, with any CCSD(T) in a local approximation (DLPNO) and near its basis limit, on B3LYP-D4's structures and vibrations of the lowest forms that a learned potential proposed, at 25 °C. Any CCSD(T) has ωB97M-V's outer waters. All methods share their arrangements, which scatter by about 6 kJ/mol a solute, so small differences between members may be chance. Against 553 binding constants that were measured, or follow from measured constants, ωB97M-V's values with 12 outer waters were 2.5 powers of ten off on average (50% of their mean size), with a mean error of +1.8. The other methods' average misses were: PBE0-D3(BJ) 3.3, r²SCAN-D4 2.9, CCSD(T) 2.5 (on 131). Between like-charged cases that differ only in the ion or the ligand, the 2741 changes were off by 67% of their measured mean size, and 92% of the 1754 of a power of ten or more had the right sign. Within one oxidation state, the 2708 changes were off by 67% of their measured mean size, and 92% of the 1736 of a power of ten or more had the right sign. The check of ωB97M-V, whose marks were 2 powers of ten, 50% and 85%, was missed."], "members": [{"member": "n = 1", "note": "[Co(H₂O)₆]³⁺ + C₃H₄N₂ ⇌ [Co(C₃H₄N₂)(H₂O)₅]³⁺ + H₂O.", "ωB97M-V": 6.6, "PBE0-D3(BJ)": 6.6, "r²SCAN-D4": 6.2, "CCSD(T)": 7.8}, {"member": "n = 2", "note": "[Co(C₃H₄N₂)(H₂O)₅]³⁺ + C₃H₄N₂ ⇌ [Co(C₃H₄N₂)₂(H₂O)₄]³⁺ + H₂O.", "ωB97M-V": 6.4, "PBE0-D3(BJ)": 6.0, "r²SCAN-D4": 6.7}], "agreement": {"margin": 0.5, "all methods": {"on_each_member's_sign": {"agree": 2, "disagree": 0}, "on_each_pair's_order": {"agree": 0, "disagree": 0, "too_close_to_tell": 1}}, "PBE0-D3(BJ) against ωB97M-V": {"on_each_member's_sign": {"agree": 2, "disagree": 0}, "on_each_pair's_order": {"agree": 0, "disagree": 0, "too_close_to_tell": 1}, "mean_difference": -0.2, "mean_absolute_difference_as_percent_of_the_mean_size": 3.1, "mean_absolute_difference_in_changes_between_members_as_percent_of_their_mean_size": null}, "r²SCAN-D4 against ωB97M-V": {"on_each_member's_sign": {"agree": 2, "disagree": 0}, "on_each_pair's_order": {"agree": 0, "disagree": 0, "too_close_to_tell": 1}, "mean_difference": -0.05, "mean_absolute_difference_as_percent_of_the_mean_size": 5.4, "mean_absolute_difference_in_changes_between_members_as_percent_of_their_mean_size": null}}}, {"quantity": "log₁₀ K of binding, with no outer waters", "methods_and_checks": ["Single points in def2-TZVPD and SMD water, with any CCSD(T) in a local approximation (DLPNO) and near its basis limit, on B3LYP-D4's structures and vibrations of the lowest forms that a learned potential proposed, at 25 °C. Each species' form was chosen by ωB97M-V, allowing for outer waters, and so needn't be its lowest without them, or in another method. Against 553 binding constants that were measured, or follow from measured constants, ωB97M-V's values with no outer waters were 9.3 powers of ten off on average (185% of their mean size), with a mean error of +9.3. The other methods' average misses were: PBE0-D3(BJ) 10.0, r²SCAN-D4 10.1, LC-ωPBE-D3(BJ) 10.4, CCSD(T) 9.1 (on 188). Between like-charged cases that differ only in the ion or the ligand, the 2741 changes were off by 121% of their measured mean size, and 93% of the 1754 of a power of ten or more had the right sign. Within one oxidation state, the 2708 changes were off by 120% of their measured mean size, and 93% of the 1736 of a power of ten or more had the right sign. The check of ωB97M-V, whose marks were 2 powers of ten, 50% and 85%, was missed."], "members": [{"member": "n = 1", "note": "[Co(H₂O)₆]³⁺ + C₃H₄N₂ ⇌ [Co(C₃H₄N₂)(H₂O)₅]³⁺ + H₂O.", "ωB97M-V": 7.2, "PBE0-D3(BJ)": 8.0, "r²SCAN-D4": 7.2, "LC-ωPBE-D3(BJ)": 9.0, "CCSD(T)": 8.4}, {"member": "n = 2", "note": "[Co(C₃H₄N₂)(H₂O)₅]³⁺ + C₃H₄N₂ ⇌ [Co(C₃H₄N₂)₂(H₂O)₄]³⁺ + H₂O.", "ωB97M-V": 7.3, "PBE0-D3(BJ)": 7.9, "r²SCAN-D4": 7.6, "LC-ωPBE-D3(BJ)": 9.2}], "agreement": {"margin": 0.5, "all methods": {"on_each_member's_sign": {"agree": 2, "disagree": 0}, "on_each_pair's_order": {"agree": 0, "disagree": 0, "too_close_to_tell": 1}}, "PBE0-D3(BJ) against ωB97M-V": {"on_each_member's_sign": {"agree": 2, "disagree": 0}, "on_each_pair's_order": {"agree": 0, "disagree": 0, "too_close_to_tell": 1}, "mean_difference": 0.7, "mean_absolute_difference_as_percent_of_the_mean_size": 9.7, "mean_absolute_difference_in_changes_between_members_as_percent_of_their_mean_size": null}, "r²SCAN-D4 against ωB97M-V": {"on_each_member's_sign": {"agree": 2, "disagree": 0}, "on_each_pair's_order": {"agree": 0, "disagree": 0, "too_close_to_tell": 1}, "mean_difference": 0.15, "mean_absolute_difference_as_percent_of_the_mean_size": 2.1, "mean_absolute_difference_in_changes_between_members_as_percent_of_their_mean_size": null}, "LC-ωPBE-D3(BJ) against ωB97M-V": {"on_each_member's_sign": {"agree": 2, "disagree": 0}, "on_each_pair's_order": {"agree": 0, "disagree": 0, "too_close_to_tell": 1}, "mean_difference": 1.85, "mean_absolute_difference_as_percent_of_the_mean_size": 25.5, "mean_absolute_difference_in_changes_between_members_as_percent_of_their_mean_size": null}}}, {"quantity": "the product's shortest bond from the centre to that ligand, in Å", "methods_and_checks": ["B3LYP-D4 in C-PCM water, with no outer waters. Each species' form was chosen by ωB97M-V, allowing for outer waters, and so needn't be its lowest without them, or in another method."], "members": [{"member": "n = 1", "note": "In [Co(C₃H₄N₂)(H₂O)₅]³⁺.", "B3LYP-D4": 1.907}, {"member": "n = 2", "note": "In [Co(C₃H₄N₂)₂(H₂O)₄]³⁺.", "B3LYP-D4": 1.904}]}]}